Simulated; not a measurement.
{"formula": "MgAl2Te4", "space_group": "I-4", "property": "lattice thermal conductivity", "of": {"temperature_K": 300}, "method": {"name": "the phonons' Boltzmann equation with three-phonon, four-phonon and isotope scattering, and wave-like tunnelling between branches, on forces from r²SCAN+rVV10", "program": "The DFT code, phono3py 4.13 and FourPhonon 1.3, with our own scripts for the force constants", "known_error": "In our test of r²SCAN near 300 K on 44 crystals that are bonded in three dimensions, it lay typically 13% above single crystals' measured values and 50% above polycrystals', and one in ten was off by a factor of 2."}, "notes": ["The crystal is taken as perfectly ordered, and any mixing of its elements on one kind of site, as in a solid solution, would usually lower the conductivity, and greatly if their masses differ widely.", "The conductivity is a mean over directions, for the perfect lattice as it is at 0 K, whether or not that survives to this temperature.", "The force constants were fitted to the forces in 206 randomly displaced supercells, with Born charges found by perturbation theory with r²SCAN.", "The strongest bonds set the cubic forces' share, which says little of a loosely held atom.", "The carriers' medians are weighted by the heat that each mode carries, and that of the free path needn't be the product of the other two. These medians follow whichever modes still carry the heat, so more scattering can raise them.", "Branches are counted from the lowest at each wavevector.", "The phonons' mesh has 1,694 wavevectors, and a listed mode's share of the heat is that of all its equivalent wavevectors together. The modes nearest Γ also stand for the longer waves that the mesh misses, so their shares, and those of the lowest frequencies, depend on the mesh.", "Tunnelling between branches is in the conductivity, and is left out of the shares of the heat and of the medians.", "The grains' walls are taken to scatter every phonon. The values by axis within one grain include tunnelling.", "Wavevectors q are in the reciprocal axes of the conventional cell.", "The values leave out spin–orbit coupling.", "The remaining notes are on the crystal's structure and ground state.", "The gap in r²SCAN+rVV10 is typically 20 to 30% too narrow, by our tests.", "With spin–orbit coupling a gap in r²SCAN+rVV10 is usually too narrow, so it needn't be nearer the real one than the gap without."], "caution": "The crystal's structure or ground state is in some doubt; see the notes after the results.", "structure": {"cell": {"a": 6.194, "c": 11.756}, "sites": [["Mg", "2a", 0, 0, 0], ["Al", "2b", 0, 0, 0.5], ["Al", "2c", 0, 0.5, 0.25], ["Te", "8g", 0.23, 0.2462, 0.6359]], "relaxed_in": "r²SCAN+rVV10", "starting_structure": "a calculated one, made by putting other elements into a structure from the Materials Project or the Crystallography Open Database and relaxing it with the learned potential PET-OMat"}, "values": {"conductivity_W_per_m_K": 5.1, "conductivity_by_axis_W_per_m_K": {"a": 4.6, "b": 4.6, "c": 6.0}, "isotopically_pure_conductivity_W_per_m_K": 5.2, "conductivity_in_100_nm_grains_W_per_m_K": 2.9, "conductivity_by_axis_within_one_100_nm_grain_W_per_m_K": {"a": 2.7, "b": 2.7, "c": 3.4}, "frequency_below_which_heat_is_carried_in_100_nm_grains_cm-1": {"50%": 44, "90%": 86}, "percent_of_heat_by_the_lowest_three_branches_in_100_nm_grains": 62, "lattice_thermal_diffusivity_mm2_per_s": 4.3, "isochoric_heat_capacity_MJ_per_m3_K": 1.19, "heat_carriers": {"median_free_path_nm": 73, "median_speed_km_per_s": 1.7, "median_lifetime_ps": 37, "percent_of_heat_capacity_that_carries_half_the_heat": 1.8}, "frequency_below_which_heat_is_carried_cm-1": {"50%": 35, "90%": 79}, "percent_of_heat_by_frequency_cm-1": {"0 to 10": 6, "10 to 20": 15, "20 to 30": 18, "30 to 40": 22, "40 to 50": 11, "50 to 60": 5, "60 to 70": 5, "70 to 80": 8, "80 to 90": 4, "90 to 100": 1, "over 100": 4}, "percent_of_heat_by_branch": {"1": 31, "2": 26, "3": 19, "4": 2, "5": 2, "6": 5, "7 to 21": 15}, "modes_that_carry_the_most_heat": [{"branch": 1, "at": "q = (1/11, 0, 0)", "equivalent_wavevectors": 4, "frequency_cm-1": 10, "speed_km_per_s": 2.0, "lifetime_ps": 310, "percent_of_heat": 2.3}, {"branch": 3, "at": "q = (1/11, 0, 1/7)", "equivalent_wavevectors": 8, "frequency_cm-1": 24, "speed_km_per_s": 3.6, "lifetime_ps": 63, "percent_of_heat": 2.2}, {"branch": 3, "at": "q = (1/11, 0, 0)", "equivalent_wavevectors": 4, "frequency_cm-1": 16, "speed_km_per_s": 3.1, "lifetime_ps": 120, "percent_of_heat": 2.1}, {"branch": 2, "at": "q = (1/11, 0, 1/7)", "equivalent_wavevectors": 8, "frequency_cm-1": 15, "speed_km_per_s": 2.3, "lifetime_ps": 120, "percent_of_heat": 1.8}, {"branch": 2, "at": "q = (1/11, 0, 0)", "equivalent_wavevectors": 4, "frequency_cm-1": 12, "speed_km_per_s": 2.4, "lifetime_ps": 180, "percent_of_heat": 1.8}, {"branch": 1, "at": "q = (1/11, 1/11, 1/7)", "equivalent_wavevectors": 8, "frequency_cm-1": 14, "speed_km_per_s": 2.1, "lifetime_ps": 150, "percent_of_heat": 1.7}, {"branch": 1, "at": "q = (1/11, 0, 1/7)", "equivalent_wavevectors": 8, "frequency_cm-1": 9, "speed_km_per_s": 1.6, "lifetime_ps": 240, "percent_of_heat": 1.7}, {"branch": 3, "at": "q = (0, 0, 1/7)", "equivalent_wavevectors": 2, "frequency_cm-1": 13, "speed_km_per_s": 3.3, "lifetime_ps": 200, "percent_of_heat": 1.4}], "heat_capacity_weighted_anharmonic_linewidth_percent_of_frequency": 0.71, "cubic_forces_at_classical_thermal_displacements_percent_of_harmonic": 19, "four_phonon_percent_of_heat_carrying_phonons_scattering": 9, "tunnelling_percent_of_conductivity": 1}, "ground_state": {"method": "r²SCAN+rVV10", "program": "dft", "energy_above_hull_meV_per_atom": 0, "magnetic_order": "none"}, "notes_on_the_results": {"notes": ["The conductivity would be 11% higher without four-phonon scattering, and 2% lower in the relaxation-time approximation.", "Our own correction for the longest sound waves, which phono3py's mesh samples poorly, gives 8% of the conductivity.", "By the fitted force constants, the lowest optical mode at Γ is 61 cm⁻¹, with 91% of its kinetic energy on Te; and the lowest mode of the waves that double the cell, at q = (1/2, 1/2, 0), is 39 cm⁻¹, with 85% of its kinetic energy on Te. Under 40 cm⁻¹ the fit can be off by tens of cm⁻¹, and can hide a weak instability. A mode can be low because its atoms are heavy, so these shares needn't show which atom is held most loosely.", "A separate calculation of its harmonic spectrum, by frozen waves, found no imaginary mode at its own wavevectors.", "The remaining notes are on the crystal's structure and ground state.", "Learned potentials relaxed some other structures of this formula and put them higher, and DFT didn't calculate them, so one may still be lower."]}, "run_times": {"this_property": ["Drawing of randomly displaced supercells: 1 s on 4 vCPUs (AMD EPYC).", "r²SCAN+rVV10 single point, 156 runs: from 6 s (35 atoms, 6 k-points) to 19 s (35 atoms, 12 k-points) on 16 vCPUs (AMD EPYC), summing to 29 min.", "r²SCAN+rVV10 single point, 54 runs (21 atoms): from 15 s (9 k-points) to 24 s (12 k-points) on 4 vCPUs (AMD EPYC), summing to 16 min.", "r²SCAN DFPT permittivity and Born charges with their ground state (7 atoms, 75 k-points, further k-points of its own for the field's response): 19 s on 16 vCPUs (AMD EPYC).", "phono3py and FourPhonon, phonon Boltzmann transport with three-phonon scattering and randomly sampled four-phonon processes, after a fit of force constants to given forces (7 atoms, 1,694 three-phonon q-points): 4.3 min on 16 vCPUs (Intel Xeon).", "Together these used 10 vCPU-hours."]}}